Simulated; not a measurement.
{"formula": "HfMnCo", "space_group": "Imma", "property": "magnetic moments under pressure", "method": {"name": "r²SCAN, from cells of slightly less and more volume with the shape and atoms relaxed, at 0 K", "program": "dft", "known_error": "In our tests of r²SCAN on three strongly magnetic metals, the net moment's fall with pressure was within 12% of the measured one in two of them, but three times too small in YFe₂, and in 29 crystals whose d ln m/d ln V was 1 or more, another meta-GGA found no magnetic order in half, and typically differed by a factor of two in the rest."}, "notes": ["r²SCAN can give V, Cr or Mn moments that are too large, or that the real metal lacks, and may then make it far too soft. In one test, on ten metals in which a third or more of the atoms were of those elements and had at least 1 μB, three bulk moduli were 24 to 43% below the measured ones, and the rest within 18%.", "The values leave out spin–orbit coupling.", "The remaining notes are on the crystal's structure and ground state.", "r²SCAN puts the magnetic metals Cr, Fe and Co too low in energy beside many of their compounds, so one that has been made can seem unstable, most of all where that element is among its competing phases.", "r²SCAN can give a metal moments that are too large, or that the real one lacks, and can choose the wrong order."], "values": {"log_moment_slope_with_log_volume": 1.4, "hydrostatic_bulk_modulus_GPa": 135}, "structure": {"cell": {"a": 5.171, "b": 4.954, "c": 6.891}, "sites": [["Hf", "4e", 0, 0.25, 0.6305], ["Mn", "4c", 0.25, 0.25, 0.25], ["Co", "4a", 0, 0, 0]], "relaxed_in": "r²SCAN", "starting_structure": "a calculated one from the Alexandria database"}, "ground_state": {"method": "r²SCAN", "program": "dft", "energy_above_hull_meV_per_atom": 20, "magnetic_order": "ferromagnetic"}, "notes_on_the_results": {"notes": ["With 2% less and more volume (steps of 0.02 in ln V), and the shape and atoms relaxed, in the same magnetic order, the pressure changes by +2.78 and −2.60 GPa, which is a bulk modulus of 135 GPa. Each 1% of volume changes a by 0.41%, b by 0.22% and c by 0.37%.", "The integral of the spin density's size, which is 1.90 μB per atom, changes by −2.90% when squeezed and by +2.70% when stretched, so d ln m/d ln V is 1.40. The net moment changes by −0.082 and +0.075 μB per formula unit."]}, "run_times": {"this_property": ["r²SCAN relaxation in a fixed cell, 8 runs (6 atoms, 10×10×10 k-mesh, spin-polarised): from 21 s (1 step) to 63 s (3 steps) on 16 vCPUs (Intel Xeon), summing to 5.2 min."]}}